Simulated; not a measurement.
{"formula": "Ho2O2S", "space_group": "P-3m1", "property": "effective masses", "method": {"name": "r²SCAN without spin–orbit coupling or phonons, as the bare bands' conductivity masses, averaged over each edge's carriers at 300 K", "program": "Our DFT code and BoltzTraP2 26.3.1", "known_error": "We have no test with 4f electrons in the core, and in our tests against HSE06 with spin–orbit coupling, r²SCAN's mean masses were 8% off for the electrons of 12 semiconductors and 13% off for the holes of nine, which were mostly too light."}, "notes": ["A carrier's mass is the harmonic mean over directions.", "The distance to the next band is the least at one k-point, among the states within 0.1 eV of the edge.", "Real 4f levels, which are left out, can lie within the gap, and then take the place of a band edge.", "The remaining notes are on the crystal's structure and ground state.", "Ho is calculated as trivalent, with its 4f electrons held in the core, so their moment and levels are left out. Its PAW file is pslibrary's, regenerated with an added f projector that was set by agreement with VASP.", "The gap in r²SCAN is usually too narrow, but the 4f levels that are left out, above all Pr's and Tb's, can really lie inside a wide gap, and make the real one narrower still."], "caution": "The crystal's structure or ground state is in some doubt; see the notes after the results.", "structure": {"cell": {"a": 3.761, "c": 6.551}, "sites": [["Ho", "2d", "1/3", "2/3", 0.2834], ["O", "2d", "1/3", "2/3", 0.6289], ["S", "1a", 0, 0, 0]], "relaxed_in": "r²SCAN", "starting_structure": "a calculated one from the Materials Project"}, "values": {"electron_mass_mₑ": 0.67, "electron_masses_by_direction_mₑ": {"in the ab plane": 0.61, "along c": 0.82}, "electron_density_of_states_mass_mₑ": 1.0, "effective_density_of_conduction_states_at_300_K_per_cm3": 2.7e+19, "conduction_bottom_at": "K", "distance_to_the_next_conduction_band_eV": 2.27, "hole_mass_mₑ": 1.1, "hole_masses_by_direction_mₑ": {"in the ab plane": 0.76, "along c": 5.5}, "hole_density_of_states_mass_mₑ": 2.8, "effective_density_of_valence_states_at_300_K_per_cm3": 1.2e+20, "valence_top_at": "A", "distance_to_the_next_valence_band_eV": 0.0}, "ground_state": {"method": "r²SCAN", "program": "our DFT code", "energy_above_hull_meV_per_atom": 0, "magnetic_order_without_4f_moments": "none"}, "notes_on_the_results": {"notes": ["Two bands meet at the valence top.", "The remaining notes are on the crystal's structure and ground state.", "Learned potentials relaxed some other structures of this formula and put them higher, and DFT didn't calculate them, so one may still be lower."]}, "run_times": {"this_property": ["Our DFT code, r²SCAN single point with band energies, 5 runs (5 atoms, 144 k-points): from 4 s (bands at 94 k-points) to 9 s (bands at 320 k-points) on 4 vCPUs, summing to 34 s.", "BoltzTraP2, band interpolation and Boltzmann transport (5 atoms, 4 bands, 485 irreducible k-points): 10 s on 4 vCPUs (AMD EPYC).", "Together these used 2.9 vCPU-minutes."]}}